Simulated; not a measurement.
{"formula": "Hf5NiRu4", "space_group": "P4/mmm", "property": "relaxed structure and formation energy", "method": {"name": "r²SCAN", "program": "dft", "known_error": "On magnetic metals in our tests, it missed measured formation enthalpies by 0.08 eV per atom and volumes by 2% on average. Its competing phases and elements may have used any of our builds. Put on one zero, their energies agreed within 0.13 meV per atom in nine of ten, but about one magnetic run in fifty ended in another state."}, "notes": ["A learned potential took the relaxation's first steps, and DFT finished it. No distortion of lower symmetry was looked for, except any that an order of spins or orbitals brings, so the crystal may be unstable against one.", "The values with spin–orbit coupling rest on a further run, with no atom moved and the spins started along c. All the others leave it out.", "The hull is built from a list of measured and predicted phases of these elements, in the same method. Most of those were relaxed by a learned potential and then loosely by DFT, which in a few left the potential's cell as it was.", "In our tests the cohesive energies of 22 transition metals missed by 0.4 eV per atom on average, and a compound carries its elements' errors in proportion.", "The states at the Fermi level are averaged over about 0.1 eV.", "A label such as Hf1 counts that element's sites, in the structure's order.", "The formation energy is relative to hcp Hf, ferromagnetic fcc Ni and hcp Ru.", "Our list of phases has no other structure of this formula, so none was compared.", "r²SCAN can give a metal moments that are too large, or that the real one lacks, and can choose the wrong order."], "values": {"formation_energy_eV_per_atom": -0.754, "energy_above_hull_meV_per_atom": 37, "cohesive_energy_eV_per_atom": 6.92, "band_gap_eV": 0.0, "states_at_fermi_level_per_eV_per_atom": 0.3, "unenhanced_sommerfeld_coefficient_mJ_per_K2_per_mol_of_atoms": 0.72, "density_g_per_cm3": 13.49, "volume_Å3_per_atom": 16.68, "magnetic_order": "antiferromagnetic", "kind_of_order_is_decided_in_this_method": true, "net_moment_μB_per_formula_unit": 0.0, "formation_energy_with_spin_orbit_eV_per_atom": -0.764, "band_gap_with_spin_orbit_eV": 0.0, "states_at_fermi_level_with_spin_orbit_per_eV_per_atom": 0.31, "dimensions_of_bonding": 3, "is_polar": false, "nearest_neighbours_Å": {"Hf–Ni": 2.76, "Hf–Ru": 2.79}, "neighbours": {"Hf1": "8 Ru at 2.80 Å and 6 Hf (4 at 3.22 and 2 at 3.24 Å)", "Hf2": "8 Ru (4 at 2.79 and 4 at 2.80 Å) and 6 Hf (4 at 3.22, 1 at 3.23 and 1 at 3.24 Å)", "Hf3": "4 Ni at 2.76 Å, 4 Ru at 2.79 Å and 6 Hf (1 at 3.10, 4 at 3.22 and 1 at 3.23 Å)", "Ni": "8 Hf at 2.76 Å, 2 Ru at 3.16 Å and 4 Ni at 3.22 Å", "Ru1": "8 Hf (4 at 2.79 and 4 at 2.80 Å) and 6 Ru (4 at 3.22 and 2 at 3.24 Å)", "Ru2": "8 Hf (4 at 2.79 and 4 at 2.80 Å), 1 Ni at 3.16 Å and 5 Ru (4 at 3.22 and 1 at 3.24 Å)"}, "lowest_mixture_of_other_formulas": [{"formula": "HfRu", "space_group": "Pm-3m", "share_of_atoms": 0.8, "formation_energy_eV_per_atom": -0.864, "structure_is_from": "the Materials Project"}, {"formula": "HfNi", "space_group": "Cmcm", "share_of_atoms": 0.2, "formation_energy_eV_per_atom": -0.5, "structure_is_from": "the Materials Project"}], "energy_above_that_mixture_meV_per_atom": 37}, "structure": {"cell": {"a": 3.225, "c": 16.042}, "sites": [["Hf", "1a", 0, 0, 0], ["Hf", "2g", 0, 0, 0.2017], ["Hf", "2g", 0, 0, 0.4033], ["Ni", "1d", 0.5, 0.5, 0.5], ["Ru", "2h", 0.5, 0.5, 0.101], ["Ru", "2h", 0.5, 0.5, 0.3029]], "relaxed_in": "r²SCAN", "before_relaxation": {"source": "a calculated one from the Alexandria database", "space_group": "P4/mmm", "cell": {"a": 3.226, "c": 16.255}, "sites": [["Hf", "1a", 0, 0, 0], ["Hf", "2g", 0, 0, 0.2016], ["Hf", "2g", 0, 0, 0.4032], ["Ni", "1d", 0.5, 0.5, 0.5], ["Ru", "2h", 0.5, 0.5, 0.1007], ["Ru", "2h", 0.5, 0.5, 0.3019]]}}, "run_times": {"relaxation_and_ground_state": ["The learned potential PET-OMat, first guess at the structure, which DFT may not use (10 atoms): 7 s on 4 vCPUs (AMD EPYC).", "r²SCAN single point, 5 runs (10 atoms): from 18 s (50 k-points, spin-polarised) to 74 s (512 k-points, spin-polarised) on 4 vCPUs (Intel Xeon), summing to 3.0 min.", "r²SCAN single point, 8 runs (spin-polarised): from 17 s (20 atoms, 128 k-points, light settings) to 2.3 min (40 atoms, 64 k-points, light settings) on 16 vCPUs, summing to 5.3 min.", "r²SCAN relaxation, 2 runs (spin-polarised, 5 steps): 23 s (10 atoms, 256 k-points) and 38 s (20 atoms, 128 k-points) on 16 vCPUs.", "r²SCAN single point with band energies, 4 runs (20 atoms, 256 k-points, spin-polarised): from 66 s (bands at 32 k-points) to 90 s (bands at 85 k-points) on 16 vCPUs, summing to 5.5 min.", "r²SCAN single point with density of states (20 atoms, 98 k-points, 784-point k-mesh for the density of states, spin-polarised): 51 s on 16 vCPUs (Intel Xeon).", "r²SCAN+SOC single point with density of states (20 atoms, 98 k-points, 784-point k-mesh for the density of states): 6.8 min on 16 vCPUs (Intel Xeon).", "Together these used 5.4 vCPU-hours."]}}